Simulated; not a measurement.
{"formula": "RbNa2BO3", "space_group": "Pmmn", "property": "Seebeck coefficient against doping and temperature", "of": {"carriers": "electrons"}, "method": {"name": "Boltzmann equation at a constant relaxation time, on HSE06's bands with spin–orbit coupling, as our own script fitted them to its levels and r²SCAN's", "program": "The DFT code and BoltzTraP2 26.3.1", "known_error": "In our only tests with gaps over 1 eV in r²SCAN, on three oxides and TiCoSb, whose gaps reach 2.2 eV, it fell short of all 14 measured coefficients, typically by a third."}, "notes": ["BoltzTraP2 interpolated the bands from 146 k-points that symmetry leaves distinct, and misses further points near the edges by about 1 meV.", "Each mass is that of one parabolic band with as many electrons and the same conductivity or Seebeck coefficient.", "The values without an axis are for grains of all orientations side by side.", "While one sign of carrier conducts, the coefficient depends on how the relaxation time changes with energy, and not on its length. The second set of values has scattering in proportion to the density of states, which in doped crystals missed measurements by more, nearly always falling short, and sometimes had the wrong sign.", "The highest power factor is sought among the dopings of 10¹⁷ to 10²¹ per cm³ that give the coefficient the carriers' own sign, and leave the Fermi level within 0.5 eV of the gap.", "Doping only moves the Fermi level in the static crystal's bands, which is crude at 10²¹ per cm³. Phonon drag and polarons are left out, and whether the crystal can be so doped or so heated isn't calculated.", "The remaining notes are on the crystal's structure and ground state.", "The gap in r²SCAN is typically 20 to 30% too narrow, by our tests."], "caution": "Some of these results are doubtful; see the notes after them.", "values": {"net_doping_per_cm3": [1e+18, 1e+19, 1e+20, 1e+21], "seebeck_coefficient_microvolt_per_K": {"300 K": [-395, -205, -64, null], "600 K": [-485, -290, -118, null], "900 K": [-539, -342, -159, null]}, "seebeck_coefficient_with_scattering_by_density_of_states_microvolt_per_K": {"300 K": [-346, -163, -42, null], "600 K": [-437, -244, -83, null], "900 K": [-489, -294, -118, null]}, "seebeck_coefficient_by_axis_microvolt_per_K": {"a": {"300 K": [-395, -204, -64, null], "600 K": [-484, -289, -117, null], "900 K": [-537, -341, -158, null]}, "b": {"300 K": [-395, -206, -65, null], "600 K": [-486, -291, -119, null], "900 K": [-540, -343, -160, null]}, "c": {"300 K": [-395, -205, -64, null], "600 K": [-485, -290, -118, null], "900 K": [-538, -341, -159, null]}}, "conductivity_over_relaxation_time_1e18_per_ohm_m_s": {"300 K": [0.061, 0.6, 5.8, null], "600 K": [0.059, 0.59, 5.7, null], "900 K": [0.058, 0.58, 5.6, null]}, "conductivity_over_relaxation_time_by_axis_1e18_per_ohm_m_s": {"a": {"300 K": [0.051, 0.51, 4.9, null], "600 K": [0.05, 0.5, 4.8, null], "900 K": [0.048, 0.48, 4.7, null]}, "b": {"300 K": [0.076, 0.75, 7.3, null], "600 K": [0.074, 0.74, 7.3, null], "900 K": [0.073, 0.73, 7.2, null]}, "c": {"300 K": [0.055, 0.55, 5.3, null], "600 K": [0.054, 0.54, 5.2, null], "900 K": [0.052, 0.52, 5.1, null]}}, "fermi_level_above_the_conduction_band_bottom_eV": {"300 K": [-0.05, 0.02, 0.16, null], "600 K": [-0.16, -0.04, 0.15, null], "900 K": [-0.29, -0.11, 0.12, null]}, "conductivity_mass_in_electron_masses": {"300 K": [0.47, 0.47, 0.48, null], "600 K": [0.48, 0.48, 0.49, null], "900 K": [0.49, 0.49, 0.5, null]}, "seebeck_mass_in_electron_masses": {"300 K": [0.46, 0.47, 0.47, null], "600 K": [0.47, 0.47, 0.48, null], "900 K": [0.47, 0.47, 0.48, null]}, "highest_power_factor_over_relaxation_time_1e10_W_per_m_K2_s": {"300 K": 2.9, "600 K": 8.1, "900 K": 15}, "doping_at_that_power_factor_per_cm3": {"300 K": 3e+19, "600 K": 8e+19, "900 K": 1e+20}, "seebeck_coefficient_at_that_power_factor_microvolt_per_K": {"300 K": -128, "600 K": -132, "900 K": -136}, "gap_of_these_bands_eV": 4.85}, "structure": {"origin_choice": 2, "cell": {"a": 5.668, "b": 6.084, "c": 5.526}, "sites": [["Rb", "2a", 0.25, 0.25, 0.1104], ["Na", "4e", 0.25, 0.5187, 0.6343], ["B", "2b", 0.25, 0.75, 0.2133], ["O", "2b", 0.25, 0.75, 0.9639], ["O", "4f", 0.5398, 0.25, 0.655]], "relaxed_in": "r²SCAN", "starting_structure": "a measured one from the Crystallography Open Database"}, "ground_state": {"method": "r²SCAN", "program": "dft", "energy_above_hull_meV_per_atom": 0, "magnetic_order": "none"}, "notes_on_the_results": {"notes": ["The bands are r²SCAN's, corrected by a fit to HSE06's own levels at 39 k-points. Near the edges the fit misses a point that is left out of it by about 1 meV, on average.", "The bands have a gap of 4.85 eV, against a gap of 3.84 eV in r²SCAN with spin–orbit coupling.", "Within 0.3 eV of their bottom, the conduction bands have minima at Γ (one valley).", "A null Seebeck coefficient at one doping is where the Fermi level would lie over 0.5 eV beyond the gap, which wasn't calculated."]}, "run_times": {"this_property": ["r²SCAN+SOC single point with band energies, 4 runs (14 atoms, 54 k-points): from 5 s (bands at 8 k-points) to 21 s (bands at 110 k-points) on 16 vCPUs, summing to 47 s.", "Gaussian-process model of a hybrid's correction to the bands, 3 runs: 1 s each on 4 vCPUs (AMD EPYC), summing to 3 s.", "HSE06+SOC single point with band energies, 2 runs (14 atoms, 3×3×3 k-mesh, light settings): 44 s (bands at 18 k-points) and 55 s (bands at 13 k-points) on 16 vCPUs.", "BoltzTraP2, band interpolation and Boltzmann transport (14 atoms, 7 bands, 146 irreducible k-points): 4 s on 4 vCPUs (AMD EPYC).", "BoltzTraP2, band interpolation and search for valleys (14 atoms, 7 bands, 146 irreducible k-points): 2 s on 4 vCPUs (AMD EPYC).", "Together these used 40 vCPU-minutes."]}}